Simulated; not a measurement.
{"formula": "V3Ge", "space_group": "Pm-3n", "property": "the elastic constants, and the bulk, shear and Young's moduli", "method": {"name": "small strains, starting from the crystal as relaxed in r²SCAN+D3", "program": "our DFT code", "run_in": "r²SCAN+D3", "as_run": ["Our DFT code strained the relaxed crystal, in r²SCAN+D3."], "in_general": "The cell is strained slightly along each independent direction, its atoms are relaxed, and the elastic constants are read from the stresses, in the ground state's own method and magnetic order. The moduli are Hill's means for a dense polycrystal at 0 K. They say how a perfect crystal gives at first, and nothing of when it yields or breaks. Our DFT code, VASP or ABINIT gives the forces and stresses, and our own scripts fit the constants to them. Outside our DFT code they also relax the atoms, and they correct VASP's stress for its cutoff."}, "notes": ["Our DFT code strained the relaxed crystal, in r²SCAN+D3."], "structure": {"cell": {"a": 4.706}, "sites": [["V", "6c", 0.25, 0, 0.5], ["Ge", "2a", 0, 0, 0]], "relaxed_in": "r²SCAN+D3", "starting_structure": "a measured one from the Crystallography Open Database"}, "values": {"bulk_modulus_in_GPa": 204, "shear_modulus_in_GPa": 71, "Young's_modulus_in_GPa": 192}, "notes_on_the_results": {"notes": ["Elastic constants in GPa (atoms relaxed under strains of about 2%): C₁₁ = 318, C₁₂ = 146, C₄₄ = 63.1.", "A polycrystal, by Hill's mean: bulk modulus 204 GPa, shear modulus 71.4 GPa, Young's modulus 192 GPa, Poisson's ratio 0.34."]}, "run_times": {"this_calculation": ["Our DFT code, r²SCAN+D3 relaxation in a fixed cell for the elastic constants, 3 runs (8 atoms, 15×15×15 k-mesh, spin-polarised): from 16 s (1 step) to 9.1 min (5 steps) on 16 vCPUs, summing to 13 min."]}}